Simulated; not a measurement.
{"material": "amorphous Zr₉₄Nb₆ oxide", "family": "amorphous high-κ oxides", "design": {"base": "Zr", "second": "Nb", "second_percent": 6, "third": null, "third_percent": 0, "fourth": null, "fourth_percent": 0, "nitrogen": 0}, "nominal_atomic_percent": {"Nb": 1.98, "O": 67.0, "Zr": 31.02}, "method": "One cell of this glass, which learned potentials quenched from the melt and DFT then relaxed. One cell's values scatter about the glass's. Springs kept the hot anions from pairing. So fast a quench leaves more disorder than a real glass has, and the composition may really crystallise or unmix. VASP then calculated the cells in r²SCAN+rVV10 at one k-point, without spin. A cell counts as relaxed if no force is over 0.15 eV/Å. A learned potential proposes how the ions follow a strain or a field, and directions in which it slides are pinned. That can leave one cell's modulus a fifth too high. The moduli are Voigt's averages, an upper bound. Neighbours are counted within 1.32 times the cation's usual distance to its three nearest anions, and their means are over the cations. The mean bond length averages each kind of bond's median. The formation energy is from the elements' crystals and molecules, whose runs had their own cutoff and k-meshes, with no correction. The electrons' responses are plain r²SCAN's. The spectrum is of independent electrons on a finer mesh, with the empty bands raised by HSE06's shift. Tauc's line is fitted where α is 30,000 to 200,000 per cm, and no gap is given where it ends well below the cells' lowest transitions. The index is at 633 nm, from ε∞ in a finite field, with that spectrum's dispersion.", "check_against_measurements": {"summary": "Against measurements on dense films and bulk glasses of oxides and oxynitrides, this method's mean error, and its root-mean-square error in a change, were: density 1% low and 5% (45 cases); Young's modulus 18% low and 21% (29 cases); index 1% high and 3% (34 cases); dielectric constant κ 3% low and 37% (76 cases); Tauc gap 13% low and 23% (31 cases, and 1 with no value). Over amorphous materials of all sorts, they were 1% high and 2% for 50 bond lengths, and 1% high and 13% for 53 coordination numbers. No formation energy or thermal conductivity was compared.", "properties": {"density": {"bar": "met", "least_change_taken_as_resolved": "12%"}, "Young's modulus": {"bar": "missed, with an error in a change of 21% (23% among films), against a bar of 11% and 64% for predicting no change", "least_change_taken_as_resolved": "26%"}, "refractive index": {"bar": "missed, with an error in a change of 4.1% among films, against a bar of 3.5% and 19% for predicting no change", "least_change_taken_as_resolved": "7%"}, "dielectric constant κ": {"bar": "missed, with an error in a change of 37% (45% among films), against a bar of 15% and 90% for predicting no change", "least_change_taken_as_resolved": "57%"}, "Tauc gap": {"bar": "missed, with an error in a change of 23%, against a bar of 9% and 39% for predicting no change", "least_change_taken_as_resolved": "26%"}, "mean bond length": {"bar": "missed, with an error in a change of 2.7% among films, against a bar of 2% and 22% for predicting no change", "least_change_taken_as_resolved": "4%"}, "mean coordination number": {"bar": "missed, with an error in a change of 13% (15% among films), against a bar of 10% and 69% for predicting no change", "least_change_taken_as_resolved": "17%"}}}, "known_limit": "In the comparison with measurements, five of nine films with much La or Zr had a calculated κ of 1.6 to 1.8 times the measured one, though two of LaLuO₃ had a third too little. So a rise in κ that comes from adding either may not be real.", "atoms_in_the_cell": {"Nb": 2, "O": 67, "Zr": 31}, "density_g_per_cm3": 5.536, "youngs_modulus_gpa": 127.574, "mean_coordination": 6.697, "mean_bond_length_angstrom": 2.117, "formation_energy_ev_per_atom": -3.613, "static_dielectric_constant": 26.506, "refractive_index": 2.211, "tauc_gap_ev": 4.65, "bulk_modulus_gpa": 121.691, "shear_modulus_gpa": 48.131, "electronic_dielectric_constant": 4.713, "hse06_gap_between_levels_at_gamma_ev": 4.871, "failures": [], "structure_from_the_learned_potential": {"cubic_cell_side_angstrom": 10.715, "positions_angstrom": {"Nb": [[9.076, 0.192, 10.473], [1.332, 3.821, 7.284]], "O": [[2.893, 4.478, 8.528], [0.045, 8.235, 7.847], [1.904, 1.114, 0.07], [0.08, 7.565, 2.872], [0.783, 7.113, 0.525], [1.374, 1.329, 4.147], [2.924, 3.362, 6.209], [4.703, 0.085, 0.152], [5.659, 6.433, 6.192], [1.014, 2.788, 2.172], [10.035, 9.306, 0.556], [6.027, 0.704, 7.201], [7.931, 7.464, 7.375], [7.418, 10.608, 0.511], [8.642, 3.472, 10.578], [1.083, 9.726, 3.135], [5.934, 8.248, 4.182], [2.988, 3.924, 0.429], [10.113, 7.518, 5.384], [5.065, 3.008, 1.628], [3.15, 6.257, 6.531], [9.949, 3.618, 3.744], [0.018, 10.14, 5.633], [5.816, 2.326, 10.021], [10.008, 1.359, 0.916], [4.989, 6.541, 9.099], [2.436, 9.559, 9.21], [7.753, 3.26, 2.145], [7.243, 5.309, 9.571], [0.878, 5.211, 5.579], [3.611, 1.604, 8.835], [5.879, 3.2, 4.556], [8.613, 5.43, 5.161], [4.555, 9.204, 6.151], [6.624, 5.763, 3.765], [8.34, 7.878, 3.119], [9.493, 0.366, 3.467], [8.954, 0.698, 6.889], [5.078, 8.242, 1.21], [2.065, 8.273, 5.493], [8.089, 1.289, 9.184], [0.413, 2.793, 5.95], [0.48, 5.369, 8.184], [4.182, 0.898, 5.098], [7.497, 7.553, 0.616], [9.349, 6.914, 9.783], [0.127, 4.535, 10.714], [9.265, 5.495, 2.101], [8.059, 9.465, 8.994], [5.817, 0.211, 3.273], [3.136, 6.454, 0.745], [2.651, 9.055, 0.984], [10.555, 10.475, 9.042], [3.38, 3.602, 3.519], [2.359, 0.571, 6.837], [5.567, 8.945, 9.23], [3.304, 1.01, 2.18], [7.911, 9.305, 5.514], [5.596, 3.435, 7.361], [1.366, 5.338, 3.016], [8.787, 3.803, 7.69], [2.206, 7.147, 9.046], [8.103, 2.395, 5.357], [3.724, 6.604, 3.272], [5.751, 5.447, 1.297], [3.462, 9.17, 3.63], [0.824, 2.599, 8.535]], "Zr": [[4.087, 7.505, 5.135], [6.266, 0.161, 9.52], [3.852, 8.156, 10.057], [0.703, 8.555, 9.728], [9.896, 1.364, 5.162], [6.44, 7.172, 2.332], [7.659, 3.962, 4.036], [1.147, 6.961, 6.716], [9.143, 9.374, 7.255], [9.291, 4.884, 9.26], [7.101, 7.405, 9.276], [4.21, 1.902, 6.938], [5.949, 10.167, 5.241], [10.291, 5.872, 4.0], [7.625, 2.297, 7.352], [2.224, 10.321, 5.028], [4.784, 2.092, 3.465], [3.9, 4.908, 1.99], [1.865, 5.379, 10.145], [4.471, 9.95, 2.03], [3.814, 1.993, 0.182], [7.45, 7.09, 5.373], [2.084, 7.65, 2.294], [6.719, 3.802, 0.378], [1.473, 3.508, 4.139], [1.122, 0.797, 1.995], [9.459, 7.3, 1.149], [4.606, 5.274, 7.597], [9.904, 9.16, 3.946], [1.685, 0.704, 8.757], [9.881, 3.503, 1.555]]}}, "structure_relaxed_by_dft": {"cubic_cell_side_angstrom": 10.701, "positions_angstrom": {"Nb": [[9.053, 0.188, 10.465], [1.336, 3.823, 7.282]], "O": [[2.896, 4.472, 8.514], [0.051, 8.228, 7.838], [1.887, 1.106, 0.072], [0.075, 7.556, 2.873], [0.772, 7.088, 0.534], [1.385, 1.321, 4.148], [2.923, 3.359, 6.188], [4.679, 0.077, 0.132], [5.657, 6.426, 6.188], [1.011, 2.787, 2.174], [10.018, 9.303, 0.586], [6.017, 0.691, 7.203], [7.914, 7.476, 7.363], [7.393, 10.591, 0.514], [8.624, 3.467, 10.552], [1.101, 9.701, 3.137], [5.932, 8.242, 4.197], [2.967, 3.91, 0.435], [10.074, 7.511, 5.383], [5.058, 3.003, 1.618], [3.142, 6.249, 6.535], [9.939, 3.611, 3.75], [0.024, 10.123, 5.627], [5.799, 2.318, 10.005], [9.991, 1.37, 0.905], [4.984, 6.54, 9.095], [2.433, 9.552, 9.185], [7.739, 3.255, 2.139], [7.225, 5.305, 9.546], [0.871, 5.197, 5.58], [3.589, 1.619, 8.821], [5.88, 3.191, 4.557], [8.613, 5.414, 5.169], [4.487, 9.216, 6.125], [6.624, 5.753, 3.768], [8.323, 7.865, 3.124], [9.529, 0.379, 3.433], [8.963, 0.708, 6.888], [5.062, 8.237, 1.198], [2.047, 8.232, 5.44], [8.079, 1.292, 9.17], [0.423, 2.781, 5.95], [0.484, 5.366, 8.18], [4.187, 0.9, 5.089], [7.479, 7.53, 0.627], [9.344, 6.916, 9.774], [0.125, 4.528, 0.005], [9.258, 5.485, 2.118], [8.063, 9.46, 8.992], [5.811, 0.199, 3.26], [3.13, 6.445, 0.752], [2.626, 9.043, 0.968], [10.539, 10.454, 9.046], [3.383, 3.584, 3.515], [2.349, 0.571, 6.823], [5.565, 8.938, 9.2], [3.296, 1.014, 2.176], [7.914, 9.314, 5.495], [5.599, 3.422, 7.35], [1.391, 5.342, 3.019], [8.779, 3.808, 7.671], [2.204, 7.147, 9.041], [8.1, 2.377, 5.344], [3.754, 6.588, 3.268], [5.737, 5.44, 1.301], [3.469, 9.137, 3.609], [0.809, 2.609, 8.533]], "Zr": [[4.086, 7.483, 5.131], [6.251, 0.164, 9.492], [3.848, 8.157, 10.038], [0.702, 8.537, 9.73], [9.904, 1.371, 5.155], [6.415, 7.159, 2.337], [7.662, 3.954, 4.032], [1.147, 6.957, 6.708], [9.146, 9.378, 7.238], [9.279, 4.883, 9.244], [7.096, 7.407, 9.264], [4.201, 1.901, 6.922], [5.935, 10.148, 5.226], [10.283, 5.862, 4.002], [7.614, 2.295, 7.34], [2.24, 10.291, 5.023], [4.796, 2.085, 3.447], [3.886, 4.899, 1.996], [1.862, 5.37, 10.142], [4.449, 9.945, 2.009], [3.789, 1.992, 0.18], [7.468, 7.086, 5.364], [2.082, 7.638, 2.304], [6.701, 3.803, 0.365], [1.481, 3.495, 4.142], [1.096, 0.792, 2.002], [9.442, 7.292, 1.161], [4.622, 5.27, 7.589], [9.892, 9.156, 3.937], [1.676, 0.703, 8.744], [9.865, 3.491, 1.542]]}}, "run_times": ["melt and quench on the learned potential PET-MAD-S 1.6 (with VASP's single points, to correct its pressure), 6 runs (100 atoms): 5,667 to 8,609 s each on 4 vCPUs (AMD EPYC).", "r²SCAN+rVV10 relaxation in VASP, 6 runs (100 atoms): 278 to 1,857 s each on 16 vCPUs (AMD EPYC, Intel Xeon).", "r²SCAN response to a field in VASP, 4 runs (100 atoms): 2,115 to 2,640 s each on 16 vCPUs (AMD EPYC, Intel Xeon).", "r²SCAN+rVV10 force constants in VASP, 4 runs (100 atoms): 465 to 1,065 s each on 16 vCPUs (AMD EPYC, Intel Xeon).", "r²SCAN+rVV10 elastic constants in VASP, 6 runs (100 atoms): 738 to 1,284 s each on 16 vCPUs (AMD EPYC, Intel Xeon).", "HSE06 levels in VASP, 4 runs (100 atoms): 183 to 360 s each on 16 vCPUs (AMD EPYC, Intel Xeon).", "r²SCAN optical spectrum in VASP, 4 runs (100 atoms): 673 to 1,058 s each on 16 vCPUs (AMD EPYC, Intel Xeon)."]}